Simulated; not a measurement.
{"formula": "KMnF3", "space_group": "I4/mcm", "property": "effective masses", "method": {"name": "r²SCAN+U without spin–orbit coupling or phonons, as the bare bands' conductivity masses, averaged over each edge's carriers at 300 K", "program": "The DFT code and BoltzTraP2 26.3.1"}, "notes": ["A carrier's mass is the harmonic mean over directions.", "The distance to the next band is the least at one k-point, among the states within 0.1 eV of the edge.", "The moments are held in their order, which a real crystal may have lost at 300 K. Another order, even of nearly the same energy, can halve or double a heavy mass.", "These masses can depend strongly on the U, and with the same U two codes differed by a quarter in one of our tests. Real carriers in such a crystal may hop as small polarons, which are left out.", "Coordinates of k are in the reciprocal axes of the conventional cell.", "The remaining notes are on the crystal's structure and ground state.", "In our tests on five chlorides and bromides, the gap in r²SCAN with a U was up to 1.5 eV too narrow. We have tested no fluoride, whose gap may be several eV too narrow.", "r²SCAN+U can choose the wrong magnetic order, or give one to a crystal that really has none."], "caution": "Some of these results are doubtful; see the notes after them.", "values": {"electron_mass_mₑ": 0.53, "electron_density_of_states_mass_mₑ": 0.52, "effective_density_of_conduction_states_at_300_K_per_cm3": 9.5e+18, "conduction_bottom_at": "Γ", "distance_to_the_next_conduction_band_of_its_spin_eV": 1.52, "hole_mass_mₑ": 12, "hole_masses_by_direction_mₑ": {"in the ab plane": 10, "along c": 19}, "hole_density_of_states_mass_mₑ": 28, "effective_density_of_valence_states_at_300_K_per_cm3": 3.8e+21, "valence_top_at": "zone-boundary point k = (0.5, 0, 0.5)", "distance_to_the_next_valence_band_of_its_spin_eV": 0.0}, "structure": {"cell": {"a": 5.89, "c": 8.446}, "sites": [["K", "4b", 0, 0.5, 0.25], ["Mn", "4c", 0, 0, 0], ["F", "4a", 0, 0, 0.25], ["F", "8h", 0.2126, 0.7126, 0]], "relaxed_in": "r²SCAN+U (U = 1.7 eV on Mn)", "starting_structure": "a calculated one from the Materials Project"}, "ground_state": {"method": "r²SCAN+U", "program": "dft", "energy_above_hull_meV_per_atom": 0, "magnetic_order": "antiferromagnetic"}, "notes_on_the_results": {"on_the_method": {"known_error": "We have no test on magnets or on bands as narrow as its holes', whose masses depend strongly on the functional and the U, and whose real carriers often hop as small polarons."}}, "run_times": {"this_property": ["r²SCAN+U single point with band energies, 5 runs (10 atoms, 7×7×7 k-mesh, spin-polarised): from 13 s (bands at 52 k-points) to 24 s (bands at 320 k-points) on 16 vCPUs (AMD EPYC), summing to 93 s.", "r²SCAN+U single point with band energies (10 atoms, 7×7×7 k-mesh, bands at 1 k-point, spin-polarised): 25 s on 4 vCPUs (AMD EPYC).", "BoltzTraP2, band interpolation and Boltzmann transport (10 atoms, 6 bands, 425 irreducible k-points): 10 s on 4 vCPUs (AMD EPYC).", "Together these used 27 vCPU-minutes."]}}